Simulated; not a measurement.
{"formula": "C34H32CoN6O6", "space_group": "P-1", "property": "band gap", "method": {"name": "HSE06, without phonons or spin–orbit coupling", "program": "dft", "known_error": "In our tests on 44 magnetic insulators of 3d metals, HSE06 missed the measured gap, mostly an edge of absorption, by 0.7 eV on average, and was usually too wide."}, "notes": ["HSE06 can hold up moments and open a false gap in a compound that is really a metal, as many with one d electron or a mixed valence are.", "Coordinates of k are in the reciprocal axes of the conventional cell.", "The remaining notes are on the crystal's structure and ground state.", "r²SCAN+rVV10 can choose the wrong magnetic order, or give one to a crystal that really has none."], "caution": "The crystal's structure or ground state is in some doubt; see the notes after the results.", "values": {"band_gap_eV": 2.24, "gap_type": "direct", "valence_top_at": "zone-boundary point k = (0.5, 0, −0.5)", "conduction_bottom_at": "zone-boundary point k = (0.5, 0, −0.5)", "least_direct_gap_eV": 2.24}, "structure": {"cell": {"a": 5.93, "b": 9.436, "c": 13.469, "alpha": 91.15, "beta": 92.69, "gamma": 103.67}, "sites": [["N", "2i", 0.0199, 0.2158, 0.9553], ["N", "2i", 0.0934, 0.5236, 0.4788], ["N", "2i", 0.3294, 0.1371, 0.7475], ["H", "2i", 0.0528, 0.5921, 0.8403], ["H", "2i", 0.0256, 0.2065, 0.7462], ["H", "2i", 0.004, 0.2364, 0.5628], ["H", "2i", 0.0818, 0.87, 0.7456], ["H", "2i", 0.1963, 0.7215, 0.61], ["H", "2i", 0.3285, 0.5955, 0.1573], ["H", "2i", 0.3324, 0.8331, 0.0793], ["H", "2i", 0.3032, 0.0608, 0.8648], ["H", "2i", 0.373, 0.2826, 0.985], ["H", "2i", 0.3595, 0.9053, 0.4481], ["H", "2i", 0.3684, 0.9261, 0.9157], ["H", "2i", 0.3147, 0.1751, 0.4622], ["H", "2i", 0.3665, 0.9299, 0.2642], ["H", "2i", 0.4059, 0.53, 0.913], ["H", "2i", 0.484, 0.5636, 0.4008], ["H", "2i", 0.4004, 0.589, 0.7328], ["Co", "1a", 0, 0, 0], ["C", "2i", 0.022, 0.6943, 0.6364], ["C", "2i", 0.0421, 0.223, 0.2889], ["C", "2i", 0.0416, 0.486, 0.8718], ["C", "2i", 0.1392, 0.4295, 0.404], ["C", "2i", 0.1685, 0.6169, 0.1261], ["C", "2i", 0.1723, 0.7497, 0.0831], ["C", "2i", 0.1578, 0.1824, 0.7], ["C", "2i", 0.1451, 0.1973, 0.5977], ["C", "2i", 0.2225, 0.3155, 0.9532], ["C", "2i", 0.2402, 0.4513, 0.9127], ["C", "2i", 0.2666, 0.2603, 0.2536], ["C", "2i", 0.3326, 0.1719, 0.1699], ["C", "2i", 0.3629, 0.4676, 0.3686], ["C", "2i", 0.3191, 0.1644, 0.5423], ["C", "2i", 0.4265, 0.3828, 0.2947], ["C", "2i", 0.5, 0.8802, 0.4082], ["C", "2i", 0.5025, 0.8932, 0.3058], ["O", "2i", 0.1765, 0.063, 0.1365], ["O", "2i", 0.3055, 0.0126, 0.9295], ["O", "2i", 0.4652, 0.789, 0.8595]], "relaxed_in": "r²SCAN+rVV10", "starting_structure": "a measured one from the Crystallography Open Database"}, "ground_state": {"method": "r²SCAN+rVV10", "program": "dft", "energy_above_hull_meV_per_atom": 203, "band_gap_eV": 0.55, "magnetic_order": "ferromagnetic", "kind_of_order_is_decided_in_this_method": false}, "notes_on_the_results": {"notes": ["Both edges belong to the minority spin.", "The valence bands are as high at the zone-boundary point k = (0, 0, 0.5), to within 0.01 eV.", "The remaining notes are on the crystal's structure and ground state.", "Its volume ends 8% smaller than in the measured structure from which it began. The calculation leaves out thermal and zero-point expansion.", "The magnetic order is undecided, since the lowest states are too close to rank with confidence."]}, "run_times": {"this_property": ["HSE06 single point with band energies (79 atoms, 12 k-points, bands at 5 k-points, spin-polarised): 1.7 min on 32 vCPUs (AMD EPYC)."]}}